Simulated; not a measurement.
{"what": "Modifying a surface, as before an etch: added Br, on bare ZrN(100)", "coverage": "1 Br atom in the cell, which is 1.2 per nm², or 1/8 for each (1×1) cell of the unreconstructed face", "series": "The coverage changes, through 1, 2, 4, 6, 8 and 12 in the cell.", "method": "Plane-wave PAW DFT in our DFT code, with a smooth cutoff centred on 570 eV, a shifted 4×4 mesh, a dipole correction, and Gaussian smearing of 0.2 eV, extrapolated to zero. Slabs and gases were relaxed in r²SCAN+rVV10. RPBE and rev-vdW-DF2 are single points on the r²SCAN+rVV10 structures and lattice, and of those only rev-vdW-DF2 has dispersion. The cell keeps the untreated lattice, so a modified layer can be strained. Energies have no zero-point, thermal or spin–orbit terms, and none is a barrier. Each slab's energy had a search for lower electronic states, spin-polarised ones included. Each gas is the lowest of a few shapes, in each functional's own lowest spin, which needn't be the measured ground state.", "starting_surface": "Zr₃₂N₃₂, over 83.8 Å². The slab was cut from the bulk crystal, with 4 atomic layers. The lowest 2 are held at the bulk's places.", "search": "Basin hopping with short anneals, on the learned potentials PET-MAD-XS and PET-MAD-S (1.6), which have no spin, tried 6,838 structures, with the added atoms on the surface, in its bonds and beneath it. The lowest structures with other added elements were also tried here, first on a learned potential. The surface's own atoms could move, but none was added or lost. A structure didn't count if a molecule had come off, if two like added atoms had bonded, if one lay among the held atoms, or if it stood over 6 Å above the starting top. DFT calculated 2 of them and relaxed 2, with PET-MAD-S choosing the optimiser's steps. DFT ranked them without spin, apart from the few that had a search for lower states. The lowest in this cell needn't be the real surface's form, nor one that it can reach.", "known_errors": "This surface's values haven't been checked against measurements. On elemental metals, r²SCAN+rVV10 overbound 14 measured adatoms by a mean 12% of their bonds (0.41 eV), and RPBE erred by 5%. Against nine measured enthalpies of reactions among main-group gases, the bare electronic energies were off by a mean 2% (0.16 eV) in r²SCAN+rVV10, 8% in RPBE, 5% in rev-vdW-DF2 and 2% in HSE06. Against four of tungsten's fluorides, which also lack spin–orbit coupling, r²SCAN+rVV10 overbound by a mean 7% (0.9 eV). Removal energies haven't been checked against measurements, and aren't etch rates. They can jump by several eV between coverages, with how well the hole heals. Of about 1,600 whose remaining atoms another calculation also reached, a fifth were over 10% lower with the rest in its lowest known form. RPBE's removal energies can be far below the others'. In one test each on Si, TiN and HfO₂, relaxing the slabs in RPBE at its own volume raised them by 1, 5 and 19% (up to 0.65 eV), which closed under a fifth of that difference. A second search, twice as hard and from another seed, ended over 0.05 eV a cell above or below the first in 3 of 78 plain overlayers, and in 33 of 76 rebuilt layers. Those 33 differed by a median 3% of the mean reaction energy (0.04 eV), and four by over 10%. On the same structures and one k-point, VASP differed from our DFT code by a mean 0.7% in both 173 reaction energies (0.01 eV) and 100 removal energies (0.03 eV).", "lowest_structure_in_r²SCAN+rVV10": "The added atoms lie on the surface, and break none of its back bonds.", "reaction_energies_eV (negative is downhill)": [{"reaction": "1/2 Br₂(g) → Br(surface)", "mean_from_the_starting_surface": {"r²SCAN+rVV10": -3.23, "RPBE": -2.59, "rev-vdW-DF2": -2.84}, "methods_on_its_sign": "they agree"}, {"reaction": "Br(g) → Br(surface)", "mean_from_the_starting_surface": {"r²SCAN+rVV10": -4.4, "RPBE": -3.71, "rev-vdW-DF2": -4.08}, "methods_on_its_sign": "they agree"}, {"reaction": "HBr(g) → Br(surface) + 1/2 H₂(g)", "mean_from_the_starting_surface": {"r²SCAN+rVV10": -2.71, "RPBE": -2.12, "rev-vdW-DF2": -2.4}, "methods_on_its_sign": "they agree"}], "taking_off_an_atom": {"about": "The energy to take one atom of the surface into the gas, alone or with ligands from within 5 Å. PET-MAD-S ranked up to 12 unlike atoms that have enough within that reach, mostly with only their own and the nearest others, and DFT relaxed what the easiest of those left behind. That had no further search, so each value is an upper bound on its reaction's energy in this cell. A lone atom was taken from a modified site. Bonds and moves are net changes, since a like atom can drop into the hole. Only these products were tried.", "from_this_surface": [{"leaves_as": "ZrBr(g)", "its_unpaired_electrons_in_r²SCAN+rVV10": 3, "energy_eV": {"r²SCAN+rVV10": 8.78, "RPBE": 7.71, "rev-vdW-DF2": 9.08}, "methods_on_the_sign": "they agree", "bonds_cut": {"Zr–N": 5}, "its_ligands": "It had 1 of its 1 ligand already.", "atoms_tried": 2, "largest_move_of_the_rest_Å": 0.13}], "from_the_starting_surface": [{"leaves_as": "Zr(g)", "its_unpaired_electrons_in_r²SCAN+rVV10": 4, "energy_eV": {"r²SCAN+rVV10": 8.88, "RPBE": 8.31, "rev-vdW-DF2": 9.48}, "methods_on_the_sign": "they agree", "bonds_cut": {"Zr–N": 5}, "atoms_tried": 1, "largest_move_of_the_rest_Å": 0.18}]}, "the_modified_layer": {"about": "All in r²SCAN+rVV10, as means over each group. For the surface's own atoms, two numbers are the values before and after the modification. Bonds are judged by distance. A back bond joins two of the starting surface's atoms, other than H and terminal groups, and counts as broken once it's 25% longer or another atom has gone into it. ICOHP (more negative for a stronger covalent bond, and not a bond energy) and the bond order ICOBI come from our DFT code's own, still provisional projection, and compare only between bonds of the same elements. Bader's charges are left out where their basins are in doubt. Löwdin's depend on the projection, and show only trends.", "added_atoms": [{"atoms": "1 Br, bonded to 1 Zr", "height_over_those_Å": 2.66, "Bader_charge_e": -0.74, "Löwdin_charge_e": -0.47, "Br–Zr": {"length_Å": 2.659, "ICOHP_eV": -3.77, "ICOBI": 0.66}}], "lowest_and_highest_added_atom_over_the_starting_top_Å": [2.7, 2.7], "mean_distance_to_the_nearest_like_added_atom_Å": {"Br": 9.15}, "the_surface's_atoms": [{"atoms": "1 Zr, bonded to 1 Br of the added atoms", "rise_Å": 0.19, "Bader_charge_e": [2.0, 2.16], "change_of_Löwdin_charge_e": 0.07, "back_bonds_an_atom": {"before": 5.0, "kept": 5.0}, "kept_back_bonds": {"to": "N", "length_Å": [2.267, 2.303], "ICOHP_eV": [-3.69, -3.36], "ICOBI": [0.582, 0.511]}}], "broken_back_bonds_in_the_cell": 0}, "levels_eV": {"work_function_before_and_after": {"r²SCAN+rVV10": [2.29, 3.61], "RPBE": [2.13, 3.5], "rev-vdW-DF2": [2.72, 3.94]}, "its_change": {"r²SCAN+rVV10": 1.32, "RPBE": 1.38, "rev-vdW-DF2": 1.22}}, "other_structures": {"others_that_r²SCAN+rVV10_relaxed_to_within_0.01_to_0.2_eV_a_cell": 1, "some_with_other_sites_or_bonds (which needn't be the next lowest)": [{"r²SCAN+rVV10_energy_above_this_one_eV_a_cell": 0.1, "added_atoms": "1 Br bonded to 2 Zr. Broken bonds of the surface's own: 0."}]}, "structure": {"about": "Relaxed in r²SCAN+rVV10, in Cartesian Å, and without its 32 deepest atoms.", "cell": [[9.154, 0.0, 0.0], [0.0, 9.154, 0.0], [0.0, 0.0, 26.0]], "added": ["Br 6.87 2.29 11.61"], "others": ["Zr 6.87 2.29 8.96", "N 2.29 0.00 8.91", "N 4.58 6.87 8.91", "N 9.15 6.87 8.91", "N 2.29 4.57 8.91", "N 6.87 9.14 8.85", "N 0.01 2.29 8.85", "N 4.57 2.29 8.85", "N 6.87 4.59 8.85", "Zr 0.00 4.58 8.78", "Zr 0.00 9.15 8.78", "Zr 4.58 4.58 8.78", "Zr 4.58 9.15 8.78", "Zr 2.29 6.87 8.77", "Zr 2.29 2.29 8.77", "Zr 6.87 6.87 8.77", "N 6.87 2.29 6.64", "N 2.29 2.29 6.62", "N 6.87 6.87 6.62", "N 4.58 4.57 6.61", "N 9.15 4.57 6.61", "N 9.15 0.00 6.61", "N 4.58 0.00 6.61", "N 2.29 6.87 6.60", "Zr 9.15 6.87 6.58", "Zr 2.29 4.58 6.58", "Zr 4.58 6.87 6.58", "Zr 2.29 0.00 6.58", "Zr 6.87 4.56 6.56", "Zr 6.87 0.02 6.56", "Zr 9.14 2.29 6.56", "Zr 4.60 2.29 6.56"]}, "run_times": ["r²SCAN+rVV10 relaxation of the starting surface in our DFT code, with other functionals' single points (64 atoms): 1,320 s on 16 vCPUs (AMD EPYC).", "r²SCAN+rVV10 relaxations of a gas in our DFT code, with other functionals' single points, 6 runs (1 to 2 atoms): 29 to 4,363 s each on 8 vCPUs (AMD EPYC, AMD EPYC 9755, Intel Xeon).", "relaxations with the treatment undone, on the learned potential PET-MAD-S (1.6): 14 s on 32 vCPUs (Intel Xeon).", "r²SCAN+rVV10 relaxations of the surfaces that products leave behind, in our DFT code, with other functionals' single points, 2 runs (63 atoms): 561 to 654 s each on 32 vCPUs (AMD EPYC, Intel Xeon).", "basin hopping on the learned potentials PET-MAD-XS and PET-MAD-S (1.6), 2 runs (65 atoms): 541 to 596 s each on 16 vCPUs (Intel Xeon).", "r²SCAN+rVV10 relaxations of a coverage's candidates in our DFT code, with other functionals' single points (65 atoms): 1,456 s on 32 vCPUs (AMD EPYC 9755).", "relaxations with a learned potential, and not DFT (65 atoms): 1 s on one shared H100.", "a look for atoms to remove, on the learned potential PET-MAD-S (1.6): 17 s on 32 vCPUs (AMD EPYC 9755)."]}